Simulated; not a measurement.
{"material": "amorphous La₂O₃", "defect": "Be in place of La", "method": "These results are calculated by density functional theory, in the hybrid HSE06 unless a key names another functional. The film is modelled by 6 periodic cells, with no surface, which were chosen from 9 for a low energy and a wide gap. First the learned potential PET-MAD-S 1.6 quenched them from the melt at about 400 K/ps, with springs to keep hot anions from pairing. r²SCAN then aged each by keeping whichever of over 100 local disturbances lowered it, and r²SCAN+rVV10 relaxed it to zero stress. Plain r²SCAN then relaxed its atoms once more. Each site is a random La atom of a cell. The film only relaxes about the defect, and isn't melted or annealed with it, so an impurity that was there during growth may be bonded otherwise. Our plane-wave PAW DFT code relaxed each charge at fixed volume and spin, first in r²SCAN (500 eV) from distorted starts and from the neighbouring charges' structures, and then in HSE06 (450 eV) from the best of those, at Γ. Spin–orbit coupling and zero-point motion are left out. Charged cells have Kumagai and Oba's correction, and vertical levels that of Gake et al., both in our own code, with the film's dielectric constants from perturbation theory in r²SCAN, at Γ in one to three of its cells.", "known_error": "In our tests, mostly on vacancies, H and main-group guests in oxides and nitrides, a site's thermodynamic level in HSE06 moved by 0.05 eV in VASP at the same structures (root mean square), by 0.2 in a cell four times as large, and by 0.2 with 60% more starts, which moved a mean of six sites by 0.1. Most hardly moved, and a few by 1 eV or more. Those starts moved HSE06's vertical levels by 0.4 eV, and formation energies in both HSE06 and r²SCAN by 0.2, apart from two sites in Si₃N₄. Where we compared them, HSE06's gaps of such cells lay from about 1.5 eV under measured ones (SiO₂ and AlN) to about 1 over (Nb₂O₅), so whether a level near an edge is in a real film's gap isn't settled.", "check_against_measurements": "In HSE06, eleven vertical levels in amorphous oxides were 0.9 eV from measured absorption, photoemission and detrapping energies (root mean square), which misses our bar of 0.6, though an absorption also has the attraction that these leave out. The error in a change was 1.2 eV, against 2.1 for predicting none. HSE06's thermodynamic levels in two silicate glasses failed against redox potentials in melts: under 80% of pairs were in order, and changes were worse than predicting none. A melt compensates each charge and these cells don't, and the errors follow the defect's charge, by about 1 eV for each unit.", "definitions": "A level is the Fermi level at which two relaxed charges are equal in energy, whatever barrier lies between them. A vertical level keeps the atoms of its first charge, and has no attraction between electron and hole. Each method's edges are its own highest filled and lowest empty levels of the same cell with nothing added. They can be tail states, and they and the film's own traps can lie on the miscoordinated atoms that a fast quench leaves. U is the level at which a charge gains an electron less that at which it loses one. It is given only at sites where every carrier is on or beside the defect, and the spin on the Be changes in both steps with no bond between anions made or broken, so its mean needn't be the difference of the mean levels. A carrier counts as spread if under about half of it lies in a sphere of 15 atoms' volume. So small a cell can't hold a shallow, hydrogen-like state. A state with no unpaired electron is spin-restricted. Each method has its own state of each charge, which is the lowest that it found, except that one with a spread carrier has to be 0.7 eV lower to count, and one with a carrier trapped elsewhere 0.5 eV. Charges that weren't tried can be lower, as the film itself can trap further carriers. A bond is any contact within 0.45 Å of the covalent radii's sum that no third atom bridges at over 80°. Formation energies have the Fermi level at the method's own valence edge, and exchange atoms with hcp Be and double hcp La. They leave out what the glass itself gained, where undoing the defect shows a gain. If the Be held all the change, its formal valence would be the charge plus 3. An atom's spin or share is that in its Voronoi cell.", "charges_tried": ["0", "−1"], "site": "4 of 6", "place_angstrom": [2.16, 4.77, 1.53], "bonds_of_the_La_that_was_there_in_r2scan": "O at 2.38, O at 2.42, O at 2.44, O at 2.44, O at 2.48, O at 2.49, O at 2.91 Å", "the_host_cells_atoms_by_number_of_bonds_in_r2scan": {"La": {"5": 1, "6": 29, "7": 12}, "O": {"3": 2, "4": 48, "5": 13}}, "structure_before_relaxing_made_from_the_r2scan_host": {"lattice_angstrom": [[11.757, 0.444, 0.135], [0.454, 12.668, -0.64], [0.139, -0.635, 12.331]], "positions_angstrom": {"La1": [8.71, 5.43, 1.19], "La2": [9.55, 11.95, 7.87], "La3": [7.86, 2.36, 2.75], "La4": [1.95, 3.36, 6.98], "La5": [11.93, 8.4, 2.04], "La6": [4.25, 1.99, 0.21], "La7": [7.84, 1.66, 11.31], "La8": [10.74, 0.7, 5.07], "La9": [5.92, 7.7, 11.26], "La10": [7.96, 8.59, 8.49], "La11": [1.58, 0.22, 9.69], "La12": [5.89, 8.88, 5.01], "La13": [4.77, 3.44, 4.09], "La14": [8.48, 4.96, 9.33], "La15": [11.64, 6.86, 7.69], "La16": [9.58, 9.23, 5.08], "La17": [0.75, 4.05, 10.49], "La18": [1.77, 1.39, 3.23], "La19": [6.97, 2.6, 7.31], "La20": [8.02, 5.66, 5.15], "La21": [7.64, 12.29, 4.85], "La22": [10.27, 7.35, 11.23], "La23": [5.25, -0.96, 9.1], "La24": [11.74, 10.65, 10.45], "La25": [5.3, 6.48, 2.18], "La26": [1.14, 10.42, 6.13], "La27": [3.4, 10.69, 11.77], "La28": [4.45, 4.34, 10.56], "La29": [5.99, 12.09, 1.92], "La30": [3.02, 10.23, 2.89], "La31": [3.41, 8.79, 8.27], "La32": [8.03, 10.83, 11.3], "La33": [2.44, 7.03, 4.78], "La34": [10.4, 11.67, 1.53], "La35": [8.1, 8.89, 1.88], "La36": [10.56, 2.59, 7.92], "La37": [-0.41, 4.47, 4.18], "La38": [3.42, 0.09, 6.18], "La39": [2.16, 7.85, -0.99], "La40": [11.33, 1.46, 12.9], "La41": [5.42, 6.02, 7.64], "O42": [1.22, 5.28, 5.9], "O43": [2.26, 9.37, 10.19], "O44": [12.27, 3.6, 2.28], "O45": [11.42, 0.79, 2.72], "O46": [8.13, 8.54, 11.21], "O47": [9.83, 7.42, 1.35], "O48": [8.14, 11.16, 1.25], "O49": [3.04, 2.19, 5.17], "O50": [7.15, 7.37, 3.6], "O51": [9.23, 4.46, 3.45], "O52": [9.61, 6.99, 8.87], "O53": [2.68, 3.68, -0.59], "O54": [0.21, 11.49, 8.22], "O55": [11.57, 2.82, 5.55], "O56": [4.14, 5.89, 12.44], "O57": [7.67, 10.12, 3.98], "O58": [8.8, 4.18, 7.06], "O59": [11.78, 2.26, 10.63], "O60": [3.45, 11.12, 7.32], "O61": [9.78, 4.99, 11.3], "O62": [6.14, 4.03, 8.84], "O63": [3.19, -0.22, 2.12], "O64": [0.87, 6.11, 3.08], "O65": [4.05, 6.95, 9.64], "O66": [11.14, 9.86, 0.01], "O67": [1.39, 9.01, 4.0], "O68": [4.2, 7.62, 6.37], "O69": [7.09, 7.39, 6.56], "O70": [13.69, 14.31, 7.12], "O71": [5.5, 10.52, 0.1], "O72": [5.76, 9.51, 9.17], "O73": [6.49, 4.34, 2.66], "O74": [6.12, 1.35, 4.09], "O75": [7.22, -0.28, 10.12], "O76": [0.99, 5.61, 12.44], "O77": [6.4, 1.03, 0.96], "O78": [5.87, 2.76, 11.55], "O79": [8.88, 1.02, 6.71], "O80": [3.78, -0.25, 10.81], "O81": [12.29, 7.08, 9.96], "O82": [5.61, 0.5, 7.2], "O83": [6.84, 6.63, 9.42], "O84": [1.34, 8.31, 6.98], "O85": [6.98, 7.05, 0.62], "O86": [3.42, 2.74, 2.22], "O87": [8.81, 0.43, 3.86], "O88": [9.71, -0.54, 12.38], "O89": [10.12, 6.95, 5.48], "O90": [10.69, 11.2, 5.74], "O91": [6.01, 4.39, 5.95], "O92": [0.95, -0.69, 11.87], "O93": [3.63, 5.39, 3.43], "O94": [8.66, 2.35, 9.26], "O95": [4.29, 8.31, 3.43], "O96": [7.96, 10.53, 6.83], "O97": [9.0, 3.03, 0.78], "O98": [5.02, 11.23, 4.12], "O99": [2.27, 9.46, 0.83], "O100": [10.22, 9.7, 2.94], "O101": [9.67, 10.15, 9.38], "O102": [11.62, 4.51, 8.41], "O103": [2.73, 4.11, 9.02], "O104": [1.92, 11.98, 4.32], "Be105": [2.16, 4.77, 1.53]}}, "gap_in_hse06_ev": 4.81, "gap_in_r2scan_ev": 3.78, "levels": [{"charges": "0/−1", "above_valence_edge_in_hse06_ev": 0.39, "below_conduction_edge_in_hse06_ev": 4.42, "above_valence_edge_in_r2scan_ev": -0.29, "notes_on_hse06": ["Here the spin changes on the atoms beside the Be, and hardly on the Be itself."]}], "vertical_levels": [{"from_charge": "0", "to_charge": "−1", "above_valence_edge_in_hse06_ev": 3.13, "below_conduction_edge_in_hse06_ev": 1.68}], "states_in_hse06": [{"charge": "0", "unpaired_electrons": 1, "carriers": "on or beside the defect", "lowest_of_the_charges_tried_at_fermi_levels": "below 0.39 eV", "formation_energy_in_r2scan_ev": 5.4, "bonds_of_the_added_Be": "O at 1.57, O at 1.59, O at 1.59 Å", "atoms_with_most_spin": [{"atom": "O76", "spin": 0.5, "from_the_added_atom_angstrom": 3.0, "bonds": "La at 2.33, La at 2.43, La at 2.46, La at 2.52 Å"}, {"atom": "O81", "spin": 0.48, "from_the_added_atom_angstrom": 4.8, "bonds": "La at 2.49, La at 2.51, La at 2.52, La at 2.57 Å"}], "other_minima": [{"uncorrected_energy_over_this_in_hse06_ev": -0.37, "unpaired_electrons": 1, "carriers": "some trapped elsewhere in the film"}, {"uncorrected_energy_over_this_in_hse06_ev": 0.11, "unpaired_electrons": 1}], "unpaired_electrons_tried_in_either_method": [1], "starts": {"HSE06": 4, "r²SCAN": 9}, "largest_force_ev_per_angstrom": 0.035, "relaxed_positions_of_atoms_that_moved_over_0.15_angstrom": {"La4": [1.66, 3.11, 6.87], "La6": [3.36, 2.42, 0.22], "La7": [7.33, 1.8, 11.49], "La8": [10.85, 0.91, 5.36], "La11": [1.44, 0.35, 9.54], "La12": [5.97, 8.75, 4.87], "La14": [8.31, 5.12, 9.34], "La16": [9.84, 9.23, 5.16], "La17": [0.52, 4.05, 10.51], "La21": [7.78, 12.21, 4.79], "La23": [5.14, -0.81, 9.3], "La25": [5.19, 6.33, 2.04], "La28": [4.19, 4.38, 10.35], "La29": [5.77, 12.46, 1.77], "La32": [8.15, 10.95, 11.49], "La33": [2.59, 6.94, 4.74], "La34": [10.42, 11.68, 1.77], "La36": [10.25, 2.65, 8.39], "La37": [-0.24, 4.57, 3.96], "La38": [3.69, -0.07, 6.05], "La40": [11.2, 1.36, 12.87], "La41": [5.46, 6.07, 7.48], "O44": [12.81, 3.4, 1.78], "O48": [8.09, 11.22, 1.5], "O49": [3.17, 2.06, 5.34], "O50": [7.12, 7.21, 3.53], "O53": [2.2, 4.47, -0.1], "O54": [0.27, 11.33, 8.33], "O55": [12.0, 2.95, 5.02], "O56": [4.41, 6.17, 12.09], "O57": [7.89, 9.93, 4.19], "O58": [8.69, 4.22, 7.19], "O59": [11.52, 2.25, 10.57], "O60": [3.35, 11.41, 7.34], "O61": [9.68, 5.07, 11.22], "O62": [5.85, 4.11, 8.78], "O63": [2.9, -0.56, 2.2], "O64": [0.94, 5.6, 2.24], "O65": [3.79, 6.69, 9.24], "O66": [11.04, 9.9, 0.12], "O67": [1.39, 8.71, 3.82], "O70": [12.64, 14.25, 6.92], "O71": [5.5, 10.83, -0.16], "O72": [5.6, 9.59, 8.92], "O74": [6.24, 1.27, 4.17], "O76": [0.5, 6.02, 11.93], "O77": [6.7, 1.07, 1.03], "O78": [5.28, 2.85, 11.66], "O79": [8.93, 1.12, 6.95], "O80": [3.62, 0.01, 10.88], "O82": [5.73, 0.34, 7.26], "O83": [6.73, 6.78, 9.38], "O86": [3.91, 1.97, 2.34], "O87": [8.97, 0.51, 4.08], "O88": [9.87, -0.6, 12.6], "O89": [10.3, 6.84, 5.39], "O90": [10.83, 11.32, 5.72], "O92": [0.95, -0.58, 11.71], "O93": [3.8, 5.32, 3.62], "O94": [8.2, 2.58, 9.47], "O95": [4.33, 8.19, 3.3], "O96": [8.37, 10.41, 6.88], "O98": [5.21, 11.15, 3.99], "O101": [9.7, 10.21, 9.57], "O103": [2.44, 3.1, 9.26], "O104": [2.02, 11.88, 4.39], "Be105": [1.43, 4.46, 1.29]}}, {"charge": "−1", "unpaired_electrons": 0, "lowest_of_the_charges_tried_at_fermi_levels": "above 0.39 eV", "formation_energy_in_r2scan_ev": 5.11, "correction_included_in_hse06_ev": 0.28, "bonds_of_the_added_Be": "O at 1.56, O at 1.56, O at 1.56 Å", "unpaired_electrons_tried_in_either_method": [0], "starts": {"HSE06": 1, "r²SCAN": 11}, "largest_force_ev_per_angstrom": 0.023, "relaxed_positions_of_atoms_that_moved_over_0.15_angstrom": {"La1": [8.94, 5.39, 1.19], "La3": [7.64, 2.27, 2.55], "La4": [2.09, 3.41, 7.0], "La6": [3.95, 2.15, 0.28], "La7": [7.5, 1.91, 11.09], "La8": [10.56, 0.82, 5.07], "La11": [1.7, 0.46, 9.82], "La14": [8.58, 5.08, 9.3], "La15": [11.79, 6.87, 7.87], "La17": [0.53, 4.01, 10.88], "La18": [1.75, 1.26, 3.36], "La19": [7.11, 2.55, 7.39], "La20": [7.92, 5.65, 5.01], "La22": [10.23, 7.5, 11.25], "La25": [5.25, 6.3, 2.06], "La28": [4.51, 4.29, 10.41], "La36": [10.76, 2.6, 8.08], "La37": [-0.49, 4.59, 4.39], "La40": [11.1, 1.48, 12.79], "O44": [11.63, 4.38, 1.11], "O45": [11.34, 1.04, 2.69], "O50": [7.07, 7.26, 3.51], "O52": [9.69, 7.13, 8.84], "O53": [2.63, 3.41, -1.39], "O56": [4.38, 6.03, 12.18], "O58": [8.98, 4.08, 7.27], "O62": [6.65, 3.6, 9.4], "O63": [3.08, -0.34, 2.22], "O64": [0.72, 5.84, 2.87], "O70": [13.81, 14.39, 7.21], "O71": [5.36, 10.43, 0.08], "O74": [6.02, 1.23, 3.99], "O76": [1.12, 5.62, 12.66], "O77": [6.22, 1.0, 0.95], "O78": [5.59, 2.94, 11.9], "O79": [8.75, 0.99, 6.58], "O81": [12.34, 6.96, 10.14], "O83": [6.83, 6.56, 9.28], "O84": [1.27, 8.42, 7.16], "O86": [3.22, 2.64, 2.36], "O91": [6.24, 4.28, 6.0], "O93": [3.95, 5.46, 3.86], "O94": [8.9, 1.87, 9.2], "O97": [8.76, 3.05, 0.57], "O102": [11.9, 4.51, 8.57], "O103": [3.89, 4.23, 8.09], "Be105": [0.61, 5.23, 1.44]}}]}